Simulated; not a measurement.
{"material": "In on ZnO(0001)", "family": "contacts to zinc oxide and gallium oxide", "design": {"semiconductor": "ZnO", "face": "(0001)", "contact": "In"}, "name": "In on ZnO(0001)", "semiconductor": "ZnO", "semiconductor_face": "(0001)", "contact": "In", "contact_structure": "body-centred tetragonal", "contact_space_group": "I4/mmm", "spin": "none, so any magnetic order is left out", "terminating_element": null, "segregated_element": null, "method": "Periodic cells of alternating semiconductor and contact, each with two interfaces and its own orientation of the contact, which takes the strain. The learned potential PET-MAD chose each cell's endings and arrangement. Our DFT code then relaxed all but the semiconductor's middle in r²SCAN (PAW, 480 eV). A barrier joins r²SCAN's Fermi level to the bulk's HSE06 band edges through the electrostatic potential in that middle, with spin–orbit coupling in the valence edge. It is the named face's, and the interface energy is the mean of that face's and the opposite one's. The interface energy is against the bulk semiconductor and the strained contact, whose strain energy is the learned potential's, at the chemical potentials given, which are in the middle of any range that is left free, and against the pure element for any added atoms. That with no reservoir has each cell at the potentials that favour it least, of those that the two crystals allow. A relaxation has settled once its forces are under 0.12 eV/Å and the next step promises under 0.03 eV, or once they are under 0.35 eV/Å and two steps have gained under 0.03 eV.", "check_against_measurements": {"summary": "This method failed its comparison with measurements on such contacts. Against published electron barriers of 28 contacts on ZnO and β-Ga₂O₃, it was 0.57 eV off (root mean square), and 0.28 eV too low on average. The difference between two contacts was 0.75 eV off, which is worse than the 0.25 eV of predicting none, as it makes barriers vary with the metal far more than measured ones do. Compounds and interface energies are unchecked. That comparison came before the search was made to favour stoichiometric faces, and a rerun of most of its cases was still worse than predicting none. The calculated gaps of ZnO and β-Ga₂O₃ are only 2.50 and 4.19 eV, against a measured 3.35 (as quoted in Allen's thesis, University of Canterbury, 2008) and 4.88 (as quoted by Mock et al., Physical Review B 96, 245205, 2017), so hole barriers are probably too low. So these values are this method's, and aren't known to be a real contact's.", "properties": {}}, "notes": ["on this polar face the barrier is rough, as the potential's slope in the semiconductor's middle is followed in a straight line to the face", "every interface is clean and at 0 K; the search lets the outer 3 to 4 Å of each crystal mix, which for a reactive metal can take up most or all of the contact, as that may be only 11 Å thick", "the search is short and can miss the lowest arrangement, and the barriers have no image lowering or band bending", "the k-mesh is shifted to leave out the zone's centre, so states at a band's very edge aren't sampled; a negative barrier means that the Fermi level lies in the band, and its size is rough", "VASP supplied the band edges' small steps from the k-mesh to the true extrema, and the spin–orbit shift", "in choosing the cells, any more or less O than a stoichiometric face has was priced at whichever end of the semiconductor's range of chemical potentials favours it least", "the search could add or remove outer atoms, so the element that meets the contact needn't be the one that usually ends this face"], "caution": "Some of these results are doubtful; see the notes after them.", "electron_barrier_eV": -0.24, "hole_barrier_eV": 2.74, "hse06_band_gap_eV": 2.5, "interface_energy_J_per_m2": 0.36, "interface_energy_with_no_reservoir_J_per_m2": 0.6, "values_are": "means over the cells", "cells_without_a_result": 0, "barrier_standard_error_eV": 0.19, "barrier_standard_error_is": "from the 0.27 eV by which such a contact's cells usually scatter", "chemical_potentials_against_the_elements_eV": {"Zn": -1.64, "O": -1.64, "In": 0.0}, "cells": [{"contact_face": "(101)", "contact_strains_percent": [-0.1, -5.9], "area_angstrom2": 63.6, "formula": "In35O63Zn63", "electron_barrier_eV": -0.16, "hole_barrier_eV": 2.65, "interface_energy_J_per_m2": 0.52, "rough_electron_barrier_at_the_opposite_face_eV": 0.15, "k_mesh": [4, 4, 1], "largest_force_eV_per_angstrom": 0.046, "relaxation_settled": true, "thickest_mixed_layer_angstrom": 0.0, "contact_atoms": 35, "contact_atoms_over_3.6_angstrom_from_the_semiconductors": 21, "structure_from_the_learned_potential": {"lattice_angstrom": [[-1.619, 8.415, 0.0], [-6.478, -5.61, 0.0], [-0.62, 4.847, 37.905]], "species": ["In", "In", "In", "In", "In", "In", "In", "In", "In", "In", "In", "In", "In", "In", "O", "O", "O", "O", "O", "O", "O", "Zn", "Zn", "Zn", "Zn", "Zn", "Zn", "Zn", "O", "O", "O", "O", "O", "O", "O", "Zn", "Zn", "Zn", "Zn", "Zn", "Zn", "Zn", "O", "O", "O", "O", "O", "O", "O", "Zn", "Zn", "Zn", "Zn", "Zn", "Zn", "Zn", "O", "O", "O", "O", "O", "O", "O", "Zn", "Zn", "Zn", "Zn", "Zn", "Zn", "Zn", "O", "O", "O", "O", "O", "O", "O", "Zn", "Zn", "Zn", "Zn", "Zn", "Zn", "Zn", "O", "O", "O", "O", "O", "O", "O", "Zn", "Zn", "Zn", "Zn", "Zn", "Zn", "Zn", "O", "O", "O", "O", "O", "O", "O", "Zn", "Zn", "Zn", "Zn", "Zn", "Zn", "Zn", "Zn", "O", "O", "O", "O", "O", "Zn", "O", "O", "Zn", "Zn", "Zn", "Zn", "Zn", "Zn", "Zn", "Zn", "O", "O", "O", "O", "O", "O", "Zn", "Zn", "Zn", "Zn", "O", "In", "In", "In", "In", "In", "In", "In", "In", "In", "In", "In", "In", "In", "In", "In", "In", "In", "In", "In", "In", "In"], "cartesian_positions_angstrom": [[-1.893, 2.817, -16.09], [-4.917, 1.678, -16.074], [-5.883, -4.83, -16.04], [-2.417, -0.358, -16.105], [-4.443, 4.854, -15.924], [-7.883, 0.405, -15.988], [-5.364, -1.588, -16.025], [-4.87, -2.813, -13.015], [-3.227, 5.616, -12.999], [-3.224, -0.004, -13.012], [-4.857, 2.784, -13.003], [-1.62, 8.421, -12.996], [-6.471, -0.01, -12.996], [-1.633, 2.806, -12.993], [-4.858, -2.799, -10.774], [-3.232, 0.001, -10.775], [-3.238, 5.611, -10.766], [-1.62, 2.807, -10.768], [-4.856, 2.803, -10.768], [-8.093, 2.812, -10.764], [-6.478, 0.002, -10.761], [-4.861, 4.675, -10.122], [-1.616, -0.933, -10.117], [-4.853, -0.932, -10.12], [-6.475, -3.733, -10.117], [-3.238, 1.867, -10.117], [-1.62, 4.676, -10.114], [-6.476, 1.871, -10.114], [-4.857, 4.676, -8.159], [-1.617, -0.934, -8.156], [-6.476, -3.737, -8.156], [-1.618, 4.676, -8.153], [-4.855, -0.933, -8.158], [-3.237, 1.87, -8.156], [-6.475, 1.872, -8.153], [-6.475, 0.0, -7.508], [-1.618, 8.416, -7.507], [-4.856, -2.803, -7.508], [-4.856, 2.806, -7.508], [-3.239, 5.61, -7.508], [-3.237, 0.0, -7.507], [-1.619, 2.805, -7.506], [-4.858, -2.803, -5.544], [-6.477, 0.002, -5.543], [-3.238, 0.002, -5.543], [-4.858, 2.807, -5.543], [0.0, 0.002, -5.543], [-1.619, 2.807, -5.542], [-3.239, 5.612, -5.544], [-6.477, -3.739, -4.899], [-1.62, 4.676, -4.899], [-4.858, -0.934, -4.899], [-6.478, 1.871, -4.899], [-1.619, -0.934, -4.899], [-3.239, 1.871, -4.899], [-4.858, 4.676, -4.899], [-6.478, -3.74, -2.929], [-1.619, 4.675, -2.929], [-4.858, -0.935, -2.929], [-6.478, 1.87, -2.929], [-1.619, -0.935, -2.929], [-3.239, 1.87, -2.929], [-4.858, 4.675, -2.929], [-4.858, -2.805, -2.296], [-6.478, 0.0, -2.296], [-3.239, 0.0, -2.296], [-4.858, 2.805, -2.296], [0.0, 0.0, -2.296], [-1.619, 2.805, -2.296], [-3.239, 5.61, -2.296], [-4.858, -2.805, -0.316], [-6.478, 0.0, -0.316], [-3.239, 0.0, -0.316], [-4.858, 2.805, -0.316], [0.0, 0.0, -0.316], [-1.619, 2.805, -0.316], [-3.239, 5.61, -0.316], [-6.478, -3.74, 0.316], [-1.619, 4.675, 0.316], [-4.858, -0.935, 0.316], [-6.478, 1.87, 0.316], [-1.619, -0.935, 0.316], [-3.239, 1.87, 0.316], [-4.858, 4.675, 0.316], [-6.478, -3.74, 2.296], [-1.619, 4.675, 2.296], [-4.858, -0.935, 2.296], [-6.478, 1.87, 2.296], [-1.619, -0.935, 2.296], [-3.239, 1.87, 2.296], [-4.858, 4.675, 2.296], [-4.858, -2.805, 2.929], [-6.478, 0.0, 2.929], [-3.239, 0.0, 2.929], [-4.858, 2.805, 2.929], [0.0, 0.0, 2.929], [-1.619, 2.805, 2.929], [-3.239, 5.61, 2.929], [-4.861, -2.805, 4.919], [-6.479, 0.0, 4.921], [-3.242, -0.002, 4.919], [-4.86, 2.802, 4.919], [0.001, -0.001, 4.919], [-1.621, 2.806, 4.919], [-3.238, 5.61, 4.92], [-6.48, -3.741, 5.517], [-1.621, 4.673, 5.521], [-4.86, -0.937, 5.521], [-6.478, 1.868, 5.522], [-1.62, -0.935, 5.516], [-3.24, 1.867, 5.516], [-4.86, 4.673, 5.513], [-6.479, -0.004, 8.105], [-6.482, -3.742, 7.516], [-3.238, 1.865, 7.516], [-4.861, 4.671, 7.511], [-1.618, -0.931, 7.517], [-4.86, -0.939, 7.522], [-3.24, -0.003, 8.106], [-6.476, 1.866, 7.527], [-1.622, 4.676, 7.525], [-0.0, 0.0, 8.107], [-3.248, 5.613, 8.097], [-1.623, 2.801, 8.105], [-4.862, -2.814, 8.102], [-4.853, 2.804, 8.102], [-4.857, -0.957, 10.742], [-6.468, 1.88, 10.735], [-1.646, 4.678, 10.727], [-3.247, -0.008, 10.113], [0.006, 0.001, 10.116], [-1.629, 2.808, 10.113], [-3.262, 5.626, 10.102], [-4.868, -2.823, 10.109], [-4.84, 2.804, 10.11], [-1.63, -0.928, 10.761], [-3.233, 1.864, 10.772], [-6.488, -3.746, 10.765], [-4.864, 4.672, 10.755], [-6.483, -0.004, 10.131], [-6.362, 0.042, 13.331], [-3.805, -1.949, 13.276], [-5.942, 3.267, 13.288], [-2.921, 4.408, 13.294], [-2.42, 7.632, 13.398], [-3.364, 1.246, 13.454], [-6.844, -3.153, 13.433], [-3.689, 6.16, 15.978], [-5.032, -3.412, 16.011], [-7.168, 1.777, 16.088], [-4.169, 3.011, 16.026], [-1.588, 0.966, 16.09], [-4.603, -0.198, 16.093], [-1.123, 4.175, 16.07], [-4.081, 3.0, 19.065], [-3.615, 6.215, 19.011], [-8.011, -4.592, 19.114], [-7.535, -1.411, 19.094], [-7.087, 1.808, 19.115], [-6.62, 5.018, 19.04], [-4.53, -0.175, 19.123]]}, "structure_relaxed_in_r2scan": {"lattice_angstrom": [[-1.619, 8.415, 0.0], [-6.478, -5.61, 0.0], [-0.047, 3.742, 37.704]], "species": ["In", "In", "In", "In", "In", "In", "In", "In", "In", "In", "In", "In", "In", "In", "O", "O", "O", "O", "O", "O", "O", "Zn", "Zn", "Zn", "Zn", "Zn", "Zn", "Zn", "O", "O", "O", "O", "O", "O", "O", "Zn", "Zn", "Zn", "Zn", "Zn", "Zn", "Zn", "O", "O", "O", "O", "O", "O", "O", "Zn", "Zn", "Zn", "Zn", "Zn", "Zn", "Zn", "O", "O", "O", "O", "O", "O", "O", "Zn", "Zn", "Zn", "Zn", "Zn", "Zn", "Zn", "O", "O", "O", "O", "O", "O", "O", "Zn", "Zn", "Zn", "Zn", "Zn", "Zn", "Zn", "O", "O", "O", "O", "O", "O", "O", "Zn", "Zn", "Zn", "Zn", "Zn", "Zn", "Zn", "O", "O", "O", "O", "O", "O", "O", "Zn", "Zn", "Zn", "Zn", "Zn", "Zn", "Zn", "Zn", "O", "O", "O", "O", "O", "Zn", "O", "O", "Zn", "Zn", "Zn", "Zn", "Zn", "Zn", "Zn", "Zn", "O", "O", "O", "O", "O", "O", "Zn", "Zn", "Zn", "Zn", "O", "In", "In", "In", "In", "In", "In", "In", "In", "In", "In", "In", "In", "In", "In", "In", "In", "In", "In", "In", "In", "In"], "cartesian_positions_angstrom": [[-1.835, 2.639, -16.062], [-4.85, 1.461, -15.965], [-5.777, -5.007, -15.997], [-2.338, -0.543, -16.008], [-4.378, 4.667, -15.947], [-7.861, 0.226, -15.963], [-5.294, -1.783, -16.005], [-4.871, -2.794, -13.006], [-3.224, 5.612, -13.012], [-3.193, -0.018, -12.982], [-4.834, 2.798, -12.996], [-1.6, 8.426, -13.008], [-6.453, -0.004, -13.017], [-1.627, 2.775, -13.0], [-4.856, -2.8, -10.75], [-3.234, -0.007, -10.732], [-3.235, 5.603, -10.755], [-1.616, 2.8, -10.757], [-4.856, 2.802, -10.741], [-8.092, 2.806, -10.753], [-6.479, -0.0, -10.758], [-4.857, 4.676, -10.122], [-1.609, -0.942, -10.118], [-4.861, -0.932, -10.116], [-6.472, -3.74, -10.12], [-3.235, 1.866, -10.114], [-1.616, 4.671, -10.124], [-6.477, 1.867, -10.12], [-4.858, 4.675, -8.143], [-1.616, -0.937, -8.141], [-6.477, -3.74, -8.143], [-1.618, 4.673, -8.146], [-4.86, -0.935, -8.139], [-3.237, 1.87, -8.139], [-6.478, 1.869, -8.142], [-6.479, -0.0, -7.514], [-1.618, 8.415, -7.514], [-4.857, -2.805, -7.515], [-4.858, 2.805, -7.517], [-3.237, 5.607, -7.516], [-3.237, -0.002, -7.517], [-1.618, 2.805, -7.514], [-4.858, -2.806, -5.535], [-6.477, -0.0, -5.534], [-3.238, -0.001, -5.536], [-4.858, 2.804, -5.536], [0.001, -0.0, -5.535], [-1.619, 2.804, -5.535], [-3.238, 5.609, -5.536], [-6.477, -3.74, -4.909], [-1.619, 4.674, -4.909], [-4.857, -0.935, -4.91], [-6.477, 1.87, -4.909], [-1.619, -0.936, -4.909], [-3.238, 1.869, -4.91], [-4.858, 4.674, -4.909], [-6.478, -3.74, -2.929], [-1.619, 4.675, -2.929], [-4.858, -0.935, -2.929], [-6.478, 1.87, -2.929], [-1.619, -0.935, -2.929], [-3.239, 1.87, -2.929], [-4.858, 4.675, -2.929], [-4.858, -2.805, -2.296], [-6.478, 0.0, -2.296], [-3.239, 0.0, -2.296], [-4.858, 2.805, -2.296], [0.0, 0.0, -2.296], [-1.619, 2.805, -2.296], [-3.239, 5.61, -2.296], [-4.858, -2.805, -0.316], [-6.478, 0.0, -0.316], [-3.239, 0.0, -0.316], [-4.858, 2.805, -0.316], [0.0, 0.0, -0.316], [-1.619, 2.805, -0.316], [-3.239, 5.61, -0.316], [-6.478, -3.74, 0.316], [-1.619, 4.675, 0.316], [-4.858, -0.935, 0.316], [-6.478, 1.87, 0.316], [-1.619, -0.935, 0.316], [-3.239, 1.87, 0.316], [-4.858, 4.675, 0.316], [-6.478, -3.74, 2.296], [-1.619, 4.675, 2.296], [-4.858, -0.935, 2.296], [-6.478, 1.87, 2.296], [-1.619, -0.935, 2.296], [-3.239, 1.87, 2.296], [-4.858, 4.675, 2.296], [-4.858, -2.805, 2.929], [-6.478, 0.0, 2.929], [-3.239, 0.0, 2.929], [-4.858, 2.805, 2.929], [0.0, 0.0, 2.929], [-1.619, 2.805, 2.929], [-3.239, 5.61, 2.929], [-4.861, -2.805, 4.909], [-6.48, -0.0, 4.911], [-3.242, -0.002, 4.909], [-4.861, 2.802, 4.909], [0.001, -0.001, 4.91], [-1.622, 2.806, 4.909], [-3.239, 5.609, 4.908], [-6.481, -3.74, 5.532], [-1.621, 4.675, 5.537], [-4.861, -0.936, 5.536], [-6.479, 1.868, 5.54], [-1.62, -0.935, 5.53], [-3.24, 1.869, 5.53], [-4.86, 4.674, 5.525], [-6.48, -0.006, 8.146], [-6.486, -3.741, 7.513], [-3.242, 1.866, 7.51], [-4.861, 4.672, 7.503], [-1.621, -0.931, 7.51], [-4.865, -0.941, 7.519], [-3.243, -0.003, 8.134], [-6.478, 1.865, 7.525], [-1.625, 4.679, 7.521], [-0.003, 0.0, 8.139], [-3.252, 5.615, 8.136], [-1.627, 2.805, 8.137], [-4.86, -2.816, 8.136], [-4.855, 2.809, 8.138], [-4.85, -0.968, 10.786], [-6.468, 1.877, 10.769], [-1.656, 4.683, 10.784], [-3.251, -0.01, 10.117], [0.005, 0.0, 10.127], [-1.636, 2.812, 10.121], [-3.265, 5.629, 10.116], [-4.864, -2.836, 10.118], [-4.846, 2.809, 10.122], [-1.631, -0.922, 10.797], [-3.24, 1.863, 10.8], [-6.494, -3.738, 10.784], [-4.859, 4.67, 10.835], [-6.48, -0.012, 10.148], [-6.451, -0.024, 13.323], [-3.901, -2.034, 13.304], [-5.996, 3.181, 13.337], [-2.962, 4.349, 13.3], [-2.581, 7.57, 13.452], [-3.422, 1.186, 13.429], [-6.888, -3.26, 13.463], [-3.672, 6.345, 16.008], [-4.997, -3.172, 15.996], [-7.134, 2.012, 16.025], [-4.107, 3.213, 15.957], [-1.554, 1.166, 16.051], [-4.568, 0.018, 16.024], [-1.092, 4.403, 16.01], [-4.13, 3.061, 18.955], [-3.676, 6.243, 18.984], [-8.064, -4.538, 19.003], [-7.558, -1.386, 18.999], [-7.153, 1.88, 19.011], [-6.655, 5.037, 18.97], [-4.586, -0.12, 19.019]]}}, {"contact_face": "(101)", "contact_strains_percent": [-0.1, -5.9], "area_angstrom2": 27.3, "formula": "In15O25Zn24", "electron_barrier_eV": -0.33, "hole_barrier_eV": 2.83, "interface_energy_J_per_m2": 0.2, "rough_electron_barrier_at_the_opposite_face_eV": 0.12, "k_mesh": [6, 6, 1], "largest_force_eV_per_angstrom": 0.074, "relaxation_settled": true, "thickest_mixed_layer_angstrom": 0.0, "contact_atoms": 15, "contact_atoms_over_3.6_angstrom_from_the_semiconductors": 9, "structure_from_the_learned_potential": {"lattice_angstrom": [[0.0, 5.61, 0.0], [-4.858, -2.805, 0.0], [-1.948, 0.954, 35.41]], "species": ["In", "In", "In", "In", "In", "In", "O", "O", "O", "Zn", "Zn", "Zn", "O", "O", "O", "Zn", "Zn", "Zn", "O", "O", "O", "Zn", "Zn", "Zn", "O", "O", "O", "Zn", "Zn", "Zn", "O", "O", "O", "Zn", "Zn", "Zn", "O", "O", "O", "Zn", "Zn", "Zn", "O", "O", "O", "Zn", "Zn", "Zn", "Zn", "Zn", "O", "O", "O", "Zn", "O", "In", "In", "In", "In", "In", "In", "In", "In", "In"], "cartesian_positions_angstrom": [[-4.835, -2.948, -16.082], [-1.596, 2.655, -16.083], [-3.221, -0.138, -16.081], [-4.863, 2.809, -12.99], [-1.624, 2.81, -12.989], [-3.243, 0.004, -12.989], [-1.62, 2.806, -10.767], [-4.858, 2.806, -10.767], [-3.239, 0.002, -10.766], [-3.24, 1.871, -10.116], [-4.859, -0.934, -10.116], [-1.62, 4.675, -10.115], [-3.238, 1.871, -8.156], [-1.619, 4.676, -8.156], [-4.858, -0.934, -8.156], [-1.62, 2.805, -7.506], [-4.858, 2.805, -7.506], [-3.239, 0.0, -7.506], [-3.239, 0.002, -5.542], [-0.0, 0.002, -5.542], [-1.62, 2.807, -5.542], [-0.001, 1.871, -4.899], [-1.62, 4.676, -4.899], [-3.24, 1.871, -4.899], [0.0, 1.87, -2.929], [-1.619, 4.675, -2.929], [-3.239, 1.87, -2.929], [-3.239, 0.0, -2.296], [0.0, 0.0, -2.296], [-1.619, 2.805, -2.296], [-3.239, 0.0, -0.316], [0.0, 0.0, -0.316], [-1.619, 2.805, -0.316], [0.0, 1.87, 0.316], [-1.619, 4.675, 0.316], [-3.239, 1.87, 0.316], [0.0, 1.87, 2.296], [-1.619, 4.675, 2.296], [-3.239, 1.87, 2.296], [-3.239, 0.0, 2.929], [0.0, 0.0, 2.929], [-1.619, 2.805, 2.929], [-3.239, -0.0, 4.934], [-0.001, -0.003, 4.92], [-1.622, 2.806, 4.92], [-0.009, 1.864, 5.504], [-1.614, 4.67, 5.515], [-3.24, 1.876, 5.513], [-4.862, -2.804, 8.194], [-1.622, 2.802, 8.193], [-3.24, 1.898, 7.526], [-1.598, -0.948, 7.526], [-0.02, 1.859, 7.506], [-3.238, 0.002, 8.05], [-3.305, -0.035, 10.047], [-0.288, 1.706, 10.677], [-1.576, 4.482, 10.836], [-3.386, 2.007, 10.837], [-0.063, 1.826, 13.69], [-3.306, 1.799, 13.826], [-1.708, -0.972, 13.827], [-1.753, 2.781, 16.521], [-3.395, -0.026, 16.568], [-0.142, 5.604, 16.511]]}, "structure_relaxed_in_r2scan": {"lattice_angstrom": [[0.0, 5.61, 0.0], [-4.858, -2.805, 0.0], [-1.477, 0.822, 35.606]], "species": ["In", "In", "In", "In", "In", "In", "O", "O", "O", "Zn", "Zn", "Zn", "O", "O", "O", "Zn", "Zn", "Zn", "O", "O", "O", "Zn", "Zn", "Zn", "O", "O", "O", "Zn", "Zn", "Zn", "O", "O", "O", "Zn", "Zn", "Zn", "O", "O", "O", "Zn", "Zn", "Zn", "O", "O", "O", "Zn", "Zn", "Zn", "Zn", "Zn", "O", "O", "O", "Zn", "O", "In", "In", "In", "In", "In", "In", "In", "In", "In"], "cartesian_positions_angstrom": [[-4.762, -2.947, -16.082], [-1.508, 2.698, -16.09], [-3.124, -0.129, -16.106], [-4.837, 2.792, -12.985], [-1.601, 2.783, -12.982], [-3.229, -0.013, -12.986], [-1.606, 2.793, -10.739], [-4.846, 2.793, -10.739], [-3.227, -0.011, -10.741], [-3.227, 1.859, -10.11], [-4.846, -0.946, -10.11], [-1.608, 4.664, -10.112], [-3.233, 1.865, -8.136], [-1.614, 4.67, -8.137], [-4.853, -0.94, -8.136], [-1.614, 2.8, -7.51], [-4.853, 2.8, -7.51], [-3.234, -0.005, -7.51], [-3.237, -0.002, -5.533], [0.002, -0.002, -5.533], [-1.618, 2.803, -5.533], [0.002, 1.868, -4.906], [-1.618, 4.673, -4.906], [-3.237, 1.868, -4.906], [0.0, 1.87, -2.929], [-1.619, 4.675, -2.929], [-3.239, 1.87, -2.929], [-3.239, 0.0, -2.296], [0.0, 0.0, -2.296], [-1.619, 2.805, -2.296], [-3.239, 0.0, -0.316], [0.0, 0.0, -0.316], [-1.619, 2.805, -0.316], [0.0, 1.87, 0.316], [-1.619, 4.675, 0.316], [-3.239, 1.87, 0.316], [0.0, 1.87, 2.296], [-1.619, 4.675, 2.296], [-3.239, 1.87, 2.296], [-3.239, 0.0, 2.929], [0.0, 0.0, 2.929], [-1.619, 2.805, 2.929], [-3.238, 0.002, 4.916], [-0.006, -0.004, 4.903], [-1.627, 2.807, 4.903], [-0.011, 1.866, 5.508], [-1.616, 4.669, 5.529], [-3.244, 1.879, 5.525], [-4.873, -2.797, 8.208], [-1.63, 2.795, 8.206], [-3.255, 1.895, 7.511], [-1.605, -0.952, 7.517], [-0.028, 1.859, 7.485], [-3.247, -0.003, 8.048], [-3.319, -0.023, 10.018], [-0.278, 1.733, 10.679], [-1.614, 4.536, 10.899], [-3.382, 2.01, 10.815], [-0.174, 1.842, 13.689], [-3.413, 1.843, 13.821], [-1.773, -0.968, 13.867], [-1.776, 2.771, 16.63], [-3.409, -0.024, 16.632], [-0.151, 5.604, 16.628]]}}], "notes_on_the_results": {"notes": ["at electron barriers under 0.37 eV the Fermi level is inside r²SCAN's own conduction band, whose electrons may hold the barrier up", "the search could add or remove atoms at the chemical potentials given, as if from a reservoir, and the interface energy includes what that gained; had the two crystals been their only source, with pure elements left over, the same cells would give 0.60 J/m², or less if those elements reacted in turn", "the learned potential has this contact's own cell up to 4% from r²SCAN's, so its choice of cells, and the strain energy that the interface energy rests on, are less sure"]}, "run_times": ["structure search with the learned potential PET-MAD, 2 runs (64 to 161 atoms): 239 to 940 s each on 16 vCPUs (AMD EPYC).", "r²SCAN relaxation in our DFT code, 2 runs (64 to 161 atoms): 124 to 177 s each on 16 vCPUs (AMD EPYC, Intel Xeon).", "r²SCAN single point in our DFT code (161 atoms): 846 s on 16 vCPUs (AMD EPYC).", "r²SCAN single point in our DFT code (64 atoms): 54 s on 16 vCPUs (AMD EPYC)."]}